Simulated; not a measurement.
{"material": "amorphous Hf₇₅Mg₂₅ oxide", "family": "amorphous high-κ oxides", "design": {"base": "Hf", "second": "Mg", "second_percent": 25, "third": null, "third_percent": 0, "fourth": null, "fourth_percent": 0, "nitrogen": 0}, "nominal_atomic_percent": {"Hf": 27.27, "Mg": 9.09, "O": 63.64}, "method": "One cell of this glass, which learned potentials quenched from the melt and DFT then relaxed. One cell's values scatter about the glass's. Springs kept the hot anions from pairing. So fast a quench leaves more disorder than a real glass has, and the composition may really crystallise or unmix. VASP then calculated the cells in r²SCAN+rVV10 at one k-point, without spin. A cell counts as relaxed if no force is over 0.15 eV/Å. A learned potential proposes how the ions follow a strain or a field, and directions in which it slides are pinned. That can leave one cell's modulus a fifth too high. The moduli are Voigt's averages, an upper bound. Neighbours are counted within 1.32 times the cation's usual distance to its three nearest anions, and their means are over the cations. The mean bond length averages each kind of bond's median. The formation energy is from the elements' crystals and molecules, whose runs had their own cutoff and k-meshes, with no correction. The electrons' responses are plain r²SCAN's. The spectrum is of independent electrons on a finer mesh, with the empty bands raised by HSE06's shift. Tauc's line is fitted where α is 30,000 to 200,000 per cm, and no gap is given where it ends well below the cells' lowest transitions. The index is at 633 nm, from ε∞ in a finite field, with that spectrum's dispersion.", "check_against_measurements": {"summary": "Against measurements on dense films and bulk glasses of oxides and oxynitrides, this method's mean error, and its root-mean-square error in a change, were: density 1% low and 5% (45 cases); Young's modulus 18% low and 21% (29 cases); index 1% high and 3% (34 cases); dielectric constant κ 3% low and 37% (76 cases); Tauc gap 13% low and 23% (31 cases, and 1 with no value). Over amorphous materials of all sorts, they were 1% high and 2% for 50 bond lengths, and 1% high and 13% for 53 coordination numbers. No formation energy or thermal conductivity was compared.", "properties": {"density": {"bar": "met", "least_change_taken_as_resolved": "12%"}, "Young's modulus": {"bar": "missed, with an error in a change of 21% (23% among films), against a bar of 11% and 64% for predicting no change", "least_change_taken_as_resolved": "26%"}, "refractive index": {"bar": "missed, with an error in a change of 4.1% among films, against a bar of 3.5% and 19% for predicting no change", "least_change_taken_as_resolved": "7%"}, "dielectric constant κ": {"bar": "missed, with an error in a change of 37% (45% among films), against a bar of 15% and 90% for predicting no change", "least_change_taken_as_resolved": "57%"}, "Tauc gap": {"bar": "missed, with an error in a change of 23%, against a bar of 9% and 39% for predicting no change", "least_change_taken_as_resolved": "26%"}, "mean bond length": {"bar": "missed, with an error in a change of 2.7% among films, against a bar of 2% and 22% for predicting no change", "least_change_taken_as_resolved": "4%"}, "mean coordination number": {"bar": "missed, with an error in a change of 13% (15% among films), against a bar of 10% and 69% for predicting no change", "least_change_taken_as_resolved": "17%"}}}, "atoms_in_the_cell": {"Hf": 27, "Mg": 9, "O": 63}, "density_g_per_cm3": 8.639, "youngs_modulus_gpa": 136.855, "mean_coordination": 6.222, "mean_bond_length_angstrom": 2.089, "formation_energy_ev_per_atom": -3.598, "static_dielectric_constant": 18.371, "refractive_index": 2.038, "tauc_gap_ev": 5.615, "bulk_modulus_gpa": 126.161, "shear_modulus_gpa": 51.87, "electronic_dielectric_constant": 4.041, "hse06_gap_between_levels_at_gamma_ev": 5.337, "failures": [], "structure_from_the_learned_potential": {"cubic_cell_side_angstrom": 10.525, "positions_angstrom": {"Hf": [[0.598, 0.274, 5.87], [6.748, 9.811, 10.153], [10.238, 6.798, 3.559], [2.928, 4.164, 3.723], [4.373, 3.863, 8.054], [1.744, 6.589, 9.165], [8.106, 4.475, 2.735], [1.563, 4.495, 6.508], [5.412, 6.877, 10.143], [2.751, 9.04, 4.557], [5.67, 6.757, 2.94], [0.457, 2.088, 3.29], [7.266, 7.045, 7.473], [1.431, 1.749, 8.962], [6.926, 4.347, 5.799], [6.895, 9.417, 5.311], [4.392, 9.217, 7.682], [9.192, 1.569, 0.253], [0.474, 4.619, 0.978], [7.31, 1.621, 7.906], [4.164, 1.487, 5.685], [0.562, 9.591, 1.659], [2.696, 6.842, 1.946], [3.435, 1.066, 2.386], [6.836, 4.04, 10.282], [8.858, 7.09, 10.516], [10.282, 7.439, 6.761]], "Mg": [[3.192, 9.249, 10.404], [9.427, 4.094, 7.872], [3.653, 3.83, 0.709], [4.45, 6.567, 5.762], [8.065, 1.646, 5.022], [7.932, 9.498, 2.509], [6.591, 1.645, 2.372], [4.524, 1.221, 9.836], [10.12, 9.608, 9.013]], "O": [[0.278, 2.952, 10.387], [7.247, 3.162, 3.998], [3.295, 8.191, 6.318], [4.522, 7.468, 1.27], [6.074, 8.255, 8.777], [8.301, 5.464, 6.865], [4.039, 2.494, 3.985], [10.442, 5.868, 10.03], [2.582, 0.245, 5.949], [1.567, 8.192, 3.027], [4.824, 2.114, 1.34], [1.298, 5.53, 2.779], [3.711, 7.637, 9.172], [3.102, 2.753, 6.899], [3.175, 2.707, 9.579], [2.143, 2.838, 2.143], [9.425, 5.963, 1.713], [9.926, 1.454, 4.827], [0.383, 0.475, 10.224], [7.559, 0.363, 1.13], [8.411, 8.109, 6.057], [8.648, 5.695, 4.166], [5.665, 2.74, 6.524], [1.288, 3.386, 4.719], [9.965, 0.81, 2.019], [4.915, 4.898, 9.998], [8.869, 7.836, 8.545], [5.214, 10.362, 6.143], [9.899, 3.546, 2.414], [0.907, 8.184, 8.253], [3.879, 7.405, 3.791], [6.755, 8.264, 3.547], [3.207, 5.099, 5.417], [5.86, 0.273, 8.56], [0.61, 8.882, 5.5], [2.285, 5.351, 0.36], [7.179, 0.335, 3.837], [7.83, 0.299, 6.466], [8.389, 0.42, 9.243], [4.115, 10.338, 3.764], [2.406, 10.431, 1.201], [7.072, 7.997, 0.624], [9.629, 8.614, 2.931], [3.179, 10.485, 8.773], [0.378, 5.693, 7.679], [0.615, 3.088, 7.666], [0.563, 6.243, 5.307], [2.839, 5.22, 8.042], [5.848, 7.917, 6.306], [4.972, 10.072, 0.369], [1.763, 7.935, 0.465], [0.31, 0.448, 7.744], [3.968, 5.133, 2.332], [8.356, 3.072, 9.248], [6.668, 5.401, 1.587], [1.542, 0.357, 3.594], [5.883, 5.561, 4.513], [5.658, 5.346, 7.224], [8.232, 2.933, 6.591], [7.336, 5.895, 9.514], [5.832, 2.739, 9.114], [7.695, 2.955, 1.221], [9.703, 8.834, 0.328]]}}, "structure_relaxed_by_dft": {"cubic_cell_side_angstrom": 10.514, "positions_angstrom": {"Hf": [[0.582, 0.254, 5.831], [6.752, 9.811, 10.134], [10.225, 6.787, 3.572], [2.924, 4.156, 3.718], [4.367, 3.868, 8.046], [1.746, 6.584, 9.161], [8.1, 4.474, 2.725], [1.553, 4.497, 6.495], [5.41, 6.871, 10.143], [2.741, 9.023, 4.552], [5.648, 6.736, 2.935], [0.468, 2.087, 3.276], [7.248, 7.034, 7.471], [1.46, 1.74, 8.917], [6.939, 4.351, 5.788], [6.87, 9.4, 5.302], [4.385, 9.199, 7.687], [9.203, 1.572, 0.231], [0.489, 4.607, 0.982], [7.3, 1.622, 7.891], [4.147, 1.487, 5.705], [0.556, 9.578, 1.648], [2.689, 6.844, 1.951], [3.45, 1.055, 2.387], [6.826, 4.036, 10.27], [8.852, 7.087, 0.002], [10.255, 7.412, 6.773]], "Mg": [[3.19, 9.255, 10.404], [9.42, 4.084, 7.862], [3.647, 3.83, 0.716], [4.442, 6.555, 5.753], [8.051, 1.642, 5.011], [7.893, 9.472, 2.496], [6.607, 1.659, 2.368], [4.528, 1.235, 9.83], [10.113, 9.6, 8.987]], "O": [[0.286, 2.961, 10.357], [7.238, 3.16, 3.992], [3.29, 8.178, 6.313], [4.509, 7.467, 1.269], [6.068, 8.249, 8.771], [8.322, 5.475, 6.859], [4.005, 2.461, 3.988], [10.441, 5.878, 10.041], [2.569, 0.234, 5.931], [1.555, 8.195, 3.022], [4.831, 2.126, 1.34], [1.299, 5.53, 2.793], [3.704, 7.636, 9.168], [3.082, 2.704, 6.951], [3.179, 2.72, 9.584], [2.144, 2.853, 2.131], [9.41, 5.957, 1.725], [9.907, 1.454, 4.8], [0.391, 0.481, 10.181], [7.563, 0.376, 1.119], [8.394, 8.107, 6.053], [8.645, 5.665, 4.189], [5.652, 2.749, 6.507], [1.282, 3.387, 4.715], [9.981, 0.819, 1.993], [4.908, 4.893, 9.984], [8.859, 7.821, 8.542], [5.19, 10.345, 6.133], [9.89, 3.545, 2.412], [0.901, 8.174, 8.247], [3.855, 7.377, 3.793], [6.738, 8.236, 3.553], [3.249, 5.038, 5.441], [5.843, 0.272, 8.541], [0.582, 8.84, 5.481], [2.295, 5.358, 0.367], [7.163, 0.331, 3.823], [7.808, 0.298, 6.45], [8.38, 0.421, 9.219], [4.12, 10.281, 3.735], [2.39, 10.436, 1.2], [7.064, 8.0, 0.628], [9.605, 8.597, 2.916], [3.161, 10.501, 8.765], [0.376, 5.681, 7.696], [0.614, 3.086, 7.643], [0.58, 6.208, 5.316], [2.84, 5.222, 8.035], [5.826, 7.91, 6.313], [4.969, 10.069, 0.369], [1.758, 7.939, 0.466], [0.309, 0.447, 7.704], [3.977, 5.139, 2.341], [8.346, 3.073, 9.236], [6.652, 5.411, 1.577], [1.549, 0.359, 3.603], [5.882, 5.555, 4.511], [5.679, 5.349, 7.225], [8.224, 2.931, 6.582], [7.326, 5.9, 9.514], [5.83, 2.733, 9.097], [7.701, 2.967, 1.219], [9.681, 8.841, 0.317]]}}, "run_times": ["melt and quench on the learned potential PET-MAD-S 1.6 (with VASP's single points, to correct its pressure), 6 runs (99 atoms): 5,594 to 7,441 s each on 4 vCPUs (AMD EPYC).", "r²SCAN+rVV10 relaxation in VASP, 6 runs (99 atoms): 330 to 657 s each on 16 vCPUs (AMD EPYC).", "r²SCAN response to a field in VASP, 4 runs (99 atoms): 709 to 1,779 s each on 16 vCPUs (AMD EPYC, Intel Xeon).", "r²SCAN+rVV10 force constants in VASP, 4 runs (99 atoms): 484 to 889 s each on 16 vCPUs (AMD EPYC, Intel Xeon).", "r²SCAN+rVV10 elastic constants in VASP, 6 runs (99 atoms): 837 to 1,225 s each on 16 vCPUs (AMD EPYC).", "HSE06 levels in VASP, 4 runs (99 atoms): 158 to 267 s each on 16 vCPUs (AMD EPYC, Intel Xeon).", "r²SCAN optical spectrum in VASP, 4 runs (99 atoms): 450 to 734 s each on 16 vCPUs (AMD EPYC, Intel Xeon)."]}